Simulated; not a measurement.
{"formula": "Ba4AsS2", "space_group": "Cmcm", "property": "band gap", "method": {"name": "HSE06, without phonons or spin–orbit coupling", "program": "dft", "known_error": "We have no test on such magnets, and in our tests on 44 magnetic insulators of 3d metals HSE06 missed the measured gap by 0.7 eV on average."}, "notes": ["HSE06's band edges were sought on its k-mesh, at points where the ground state's bands lie at or near their edges, and where its own levels pointed to a narrower gap. So a place that symmetry doesn't fix is usually taken from those bands, and is only rough.", "Coordinates of k are in the reciprocal axes of the conventional cell.", "The remaining notes are on the crystal's structure and ground state.", "r²SCAN+rVV10 can choose the wrong magnetic order, or give one to a crystal that really has none."], "values": {"band_gap_eV": 0.28, "gap_type": "indirect", "valence_top_at": "near k = (0.11, 1, 0.5)", "conduction_bottom_at": "zone-boundary point k = (0, 1, 0.5)", "least_direct_gap_eV": 0.32, "least_direct_gap_at": "zone-boundary point k = (0, 1, 0.5)"}, "structure": {"cell": {"a": 4.58, "b": 14.753, "c": 15.078}, "sites": [["Ba", "4a", 0, 0, 0], ["Ba", "4c", 0, 0.4538, 0.25], ["Ba", "8f", 0, 0.2733, 0.6258], ["As", "4c", 0, 0.1155, 0.25], ["S", "8f", 0, 0.3659, 0.0578]], "relaxed_in": "r²SCAN+rVV10", "starting_structure": "a calculated one from the Alexandria database"}, "ground_state": {"method": "r²SCAN+rVV10", "program": "dft", "energy_above_hull_meV_per_atom": 62, "band_gap_eV": 0.12, "magnetic_order": "antiferromagnetic"}, "notes_on_the_results": {"notes": ["At their nearest, the two edges' k-points lie 0.15 Å⁻¹ apart.", "The remaining notes are on the crystal's structure and ground state.", "Each spin is spread over several atoms or lies between them. The spin density's absolute value adds up to 0.88 μB per formula unit, and the moments within atomic spheres, without their signs, to 0.16. The state that counts as parallel spins has a net moment of 0.98 μB per formula unit."]}, "run_times": {"this_property": ["HSE06 single point with band energies, 3 runs (14 atoms, 12 k-points, spin-polarised): from 77 s to 2.0 min (both of those: bands at 4 k-points) on 16 vCPUs (Intel Xeon), summing to 5.2 min."]}}